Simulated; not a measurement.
{"material": "amorphous Sn₆₃In₂₁Ga₁₆ oxide", "family": "amorphous oxide semiconductors", "design": {"base": "Sn", "second": "In", "second_percent": 21, "third": "Ga", "third_percent": 16, "fourth": null, "fourth_percent": 0}, "nominal_atomic_percent": {"Ga": 5.68, "In": 7.46, "O": 64.48, "Sn": 22.38}, "method": "One cell of this glass, which learned potentials quenched from the melt and DFT then relaxed. One cell's values scatter about the glass's. Springs kept the hot anions from pairing. So fast a quench leaves more disorder than a real glass has, and the composition may really crystallise or unmix. VASP then calculated the cells in r²SCAN+rVV10 at one k-point, without spin. A cell counts as relaxed if no force is over 0.15 eV/Å. A learned potential proposes how the ions follow a strain or a field, and directions in which it slides are pinned. That can leave one cell's modulus a fifth too high. The moduli are Voigt's averages, an upper bound. Neighbours are counted within 1.32 times the cation's usual distance to its three nearest anions, and their means are over the cations. The mean bond length averages each kind of bond's median. The formation energy is from the elements' crystals and molecules, whose runs had their own cutoff and k-meshes, with no correction. The electrons' responses are plain r²SCAN's. ε∞ is from our DFT code, by perturbation theory on a 3×3×3 mesh, with the cells as VASP had relaxed them. The ions' part of κ is VASP's, with Born charges from a finite field at one k-point. The spectrum is VASP's, of independent electrons on a 3×3×3 mesh, with the empty bands raised by HSE06's shift. Tauc's line is fitted where α is 30,000 to 200,000 per cm, and no gap is given where it ends well below the cells' lowest transitions. The index is at 633 nm, from our DFT code's ε∞, with that spectrum's dispersion.", "check_against_measurements": {"summary": "Against measurements on dense films and bulk glasses of oxides and oxynitrides, this method's mean error, and its root-mean-square error in a change, were: density 1% low and 5% (45 cases); Young's modulus 18% low and 21% (29 cases); index 1% high and 3% (34 cases); dielectric constant κ 3% low and 37% (76 cases); Tauc gap 13% low and 23% (31 cases, and 1 with no value). Over amorphous materials of all sorts, they were 1% high and 2% for 50 bond lengths, and 1% high and 13% for 53 coordination numbers. No formation energy or thermal conductivity was compared. Those cases had ε∞ from VASP's finite field at one k-point, so the index and κ with our DFT code's ε∞ haven't been compared with measurements.", "properties": {"density": {"bar": "met", "least_change_taken_as_resolved": "12%"}, "Young's modulus": {"bar": "missed, with an error in a change of 21% (23% among films), against a bar of 11% and 64% for predicting no change", "least_change_taken_as_resolved": "26%"}, "refractive index": {"bar": "missed, with an error in a change of 4.1% among films, against a bar of 3.5% and 19% for predicting no change", "least_change_taken_as_resolved": "7%"}, "dielectric constant κ": {"bar": "missed, with an error in a change of 37% (45% among films), against a bar of 15% and 90% for predicting no change", "least_change_taken_as_resolved": "57%"}, "mean bond length": {"bar": "missed, with an error in a change of 2.7% among films, against a bar of 2% and 22% for predicting no change", "least_change_taken_as_resolved": "4%"}, "mean coordination number": {"bar": "missed, with an error in a change of 13% (15% among films), against a bar of 10% and 69% for predicting no change", "least_change_taken_as_resolved": "17%"}}}, "atoms_in_the_cell": {"Ga": 5, "In": 7, "O": 62, "Sn": 22}, "density_g_per_cm3": 6.756, "youngs_modulus_gpa": 121.223, "mean_coordination": 5.912, "mean_bond_length_angstrom": 2.083, "formation_energy_ev_per_atom": -1.806, "static_dielectric_constant": 16.163, "refractive_index": 2.153, "bulk_modulus_gpa": 116.991, "shear_modulus_gpa": 45.665, "electronic_dielectric_constant": 4.403, "hse06_gap_between_levels_at_gamma_ev": 2.251, "failures": [], "structure_from_the_learned_potential": {"cubic_cell_side_angstrom": 10.546, "positions_angstrom": {"Ga": [[2.138, 0.749, 4.031], [5.807, 7.122, 1.154], [8.77, 3.638, 3.314], [4.65, 4.508, 8.474], [7.629, 7.201, 9.123]], "In": [[10.495, 2.011, 0.635], [6.937, 7.075, 3.91], [9.564, 6.892, 6.259], [9.524, 4.152, 8.068], [5.716, 10.095, 10.27], [9.901, 9.393, 4.299], [4.228, 2.403, 0.259]], "O": [[3.652, 4.011, 1.533], [7.2, 0.103, 1.001], [5.177, 3.6, 4.575], [1.594, 6.014, 2.187], [6.429, 8.065, 10.209], [8.714, 4.982, 6.205], [3.089, 3.586, 9.39], [4.286, 0.571, 1.114], [2.425, 0.109, 7.798], [8.907, 10.344, 6.012], [10.013, 5.086, 3.442], [5.693, 3.567, 9.748], [1.108, 3.369, 1.682], [10.373, 6.099, 7.976], [2.485, 2.538, 4.252], [5.896, 8.422, 2.473], [9.824, 0.112, 0.202], [8.831, 3.201, 1.484], [7.585, 10.517, 8.529], [5.951, 3.652, 7.26], [1.884, 1.253, 10.267], [6.183, 6.204, 5.804], [9.095, 8.317, 9.95], [2.059, 6.048, 9.498], [5.261, 0.682, 3.648], [0.685, 3.137, 6.843], [3.98, 6.866, 0.897], [0.764, 0.271, 5.247], [8.005, 5.418, 9.306], [8.334, 2.601, 6.786], [7.991, 7.94, 7.444], [3.782, 7.739, 4.842], [7.303, 4.895, 3.647], [10.242, 2.679, 4.187], [5.155, 1.115, 8.924], [3.403, 2.308, 7.021], [10.477, 8.64, 2.315], [6.435, 5.368, 1.196], [2.488, 5.144, 4.462], [7.638, 2.433, 4.182], [10.437, 1.083, 7.994], [6.458, 8.927, 4.882], [8.276, 2.701, 9.4], [4.936, 6.414, 8.659], [8.931, 7.486, 4.377], [10.379, 5.89, 0.421], [0.465, 3.457, 9.612], [8.176, 7.391, 1.837], [3.85, 9.375, 9.915], [1.499, 0.541, 2.341], [3.092, 8.907, 2.628], [0.247, 8.778, 8.029], [6.192, 2.701, 1.664], [5.192, 9.039, 7.262], [4.97, 6.113, 3.219], [8.639, 10.516, 3.035], [3.313, 10.315, 5.24], [1.619, 8.442, 10.513], [0.692, 8.067, 5.376], [3.693, 5.126, 6.931], [2.852, 7.812, 7.547], [6.124, 0.905, 6.465]], "Sn": [[1.702, 9.207, 6.615], [1.708, 2.165, 8.39], [6.946, 1.13, 2.805], [3.467, 3.713, 5.584], [3.159, 6.88, 3.008], [4.277, 0.418, 7.109], [5.382, 4.282, 2.639], [8.726, 9.322, 1.362], [4.544, 7.041, 6.633], [6.855, 2.02, 8.113], [3.427, 7.505, 9.596], [9.527, 10.101, 8.832], [6.95, 4.216, 5.605], [10.061, 6.681, 2.27], [7.097, 9.608, 6.628], [0.323, 7.234, 9.519], [7.449, 4.009, 0.153], [1.83, 4.656, 0.339], [1.173, 3.971, 3.558], [9.946, 1.686, 6.003], [4.715, 9.372, 3.876], [2.511, 10.104, 0.868]]}}, "structure_relaxed_by_dft": {"cubic_cell_side_angstrom": 10.534, "positions_angstrom": {"Ga": [[2.134, 0.736, 4.021], [5.815, 7.117, 1.15], [8.762, 3.633, 3.319], [4.643, 4.501, 8.47], [7.614, 7.185, 9.099]], "In": [[10.477, 2.006, 0.638], [6.935, 7.077, 3.902], [9.556, 6.882, 6.242], [9.519, 4.143, 8.061], [5.698, 10.084, 10.277], [9.904, 9.383, 4.285], [4.223, 2.401, 0.272]], "O": [[3.644, 4.016, 1.55], [7.194, 0.124, 0.996], [5.161, 3.611, 4.575], [1.589, 6.021, 2.175], [6.418, 8.068, 10.188], [8.712, 4.971, 6.187], [3.086, 3.585, 9.386], [4.262, 0.567, 1.134], [2.414, 0.114, 7.79], [8.898, 10.333, 5.995], [10.011, 5.082, 3.447], [5.69, 3.555, 9.747], [1.105, 3.362, 1.679], [10.359, 6.088, 7.963], [2.49, 2.527, 4.241], [5.889, 8.451, 2.453], [9.818, 0.108, 0.202], [8.826, 3.2, 1.487], [7.582, 10.503, 8.519], [5.954, 3.647, 7.259], [1.875, 1.245, 10.254], [6.176, 6.194, 5.793], [9.08, 8.302, 9.934], [2.057, 6.044, 9.485], [5.248, 0.699, 3.66], [0.706, 3.132, 6.821], [3.973, 6.863, 0.897], [0.769, 0.263, 5.255], [7.992, 5.397, 9.288], [8.336, 2.586, 6.798], [7.986, 7.928, 7.418], [3.773, 7.733, 4.836], [7.294, 4.892, 3.638], [10.236, 2.662, 4.184], [5.147, 1.113, 8.927], [3.408, 2.309, 7.019], [10.464, 8.628, 2.298], [6.426, 5.354, 1.189], [2.483, 5.137, 4.451], [7.63, 2.425, 4.207], [10.43, 1.087, 7.987], [6.453, 8.926, 4.873], [8.269, 2.674, 9.411], [4.951, 6.407, 8.653], [8.931, 7.476, 4.357], [10.355, 5.874, 0.418], [0.462, 3.453, 9.603], [8.149, 7.378, 1.823], [3.837, 9.372, 9.892], [1.453, 0.53, 2.337], [3.081, 8.906, 2.62], [0.253, 8.771, 8.01], [6.187, 2.695, 1.674], [5.19, 9.029, 7.257], [4.973, 6.128, 3.206], [8.628, 10.502, 3.036], [3.315, 10.3, 5.242], [1.606, 8.437, 10.499], [0.703, 8.043, 5.356], [3.686, 5.126, 6.917], [2.853, 7.803, 7.542], [6.115, 0.909, 6.461]], "Sn": [[1.709, 9.191, 6.598], [1.708, 2.163, 8.382], [6.941, 1.129, 2.816], [3.451, 3.706, 5.581], [3.156, 6.882, 2.997], [4.271, 0.417, 7.113], [5.375, 4.282, 2.643], [8.707, 9.314, 1.353], [4.539, 7.03, 6.621], [6.851, 2.01, 8.113], [3.433, 7.498, 9.585], [9.524, 10.088, 8.821], [6.943, 4.214, 5.598], [10.04, 6.671, 2.264], [7.091, 9.604, 6.617], [0.322, 7.223, 9.503], [7.443, 3.994, 0.156], [1.826, 4.656, 0.342], [1.172, 3.954, 3.553], [9.937, 1.68, 5.998], [4.71, 9.37, 3.867], [2.492, 10.094, 0.865]]}}, "run_times": ["r²SCAN response to a field in our DFT code, 4 runs (96 to 104 atoms): 30 to 35 s each on one H100."]}